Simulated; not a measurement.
{"formula": "TlYTe2", "space_group": "R-3m", "property": "phonon spectrum", "method": {"name": "harmonic phonons by finite displacements in r²SCAN+rVV10", "program": "The DFT code for the forces and phonopy 4.13 for the interpolation, with our own scripts for the force constants and sums", "known_error": "In our tests of r²SCAN on insulators without moments, the highest optical frequency at Γ, without any longitudinal shift, was typically 1.3% from the measured one (91 crystals) and the entropy at 298 K 1.2% (62), with nine in ten within about 6 and 4%, but one soft polar mode was 30% too low."}, "notes": ["The force constants are from frozen waves at 4 distinct wavevectors, on a superlattice that is at least 8 Å across.", "The LO–TO splitting is from Born charges and ε∞ found by perturbation theory with r²SCAN.", "The optical frequencies at Γ are without the shift of the longitudinal modes.", "On a superlattice under 10 Å across the displacements may be off by 5% or more, since it has few of the long waves on which they rest.", "The sums over the modes are given whether or not the crystal survives to each temperature, and leave out anharmonicity and thermal expansion.", "An instability between the calculated wavevectors could be missed, as could a weak one to a uniform strain.", "The Debye temperature is that of a Debye spectrum with the same mean frequency, and can lie far from the usual one, which rests on the sound waves.", "The dispersion's lines are in the reciprocal axes of the conventional cell, and run from Γ up to the wave that doubles the primitive cell. A point with * is interpolated, which is least sure for the lowest branches, and can make a real mode imaginary. At ζ = 0 the longitudinal modes have their shift for that direction. On a superlattice under 10 Å across, a low mode with * can be off by half or more, as one was in our test of HfVGe.", "Wavevectors q are in the reciprocal axes of the conventional cell.", "The vibrations are calculated without spin–orbit coupling, which can shift them with such heavy atoms.", "The remaining notes are on the crystal's structure and ground state.", "Without spin–orbit coupling, a narrow gap in r²SCAN+rVV10 of a compound of Sb, Te, Hg or Tl can be too wide as well as too narrow.", "With spin–orbit coupling a gap in r²SCAN+rVV10 is usually too narrow, so it needn't be nearer the real one than the gap without."], "values": {"has_imaginary_modes": false, "highest_frequency_cm-1": 195, "optical_frequencies_at_gamma_cm-1": [46, 46, 64, 96, 96, 119, 131, 131, 178], "highest_longitudinal_frequency_at_gamma_cm-1": 195, "frequencies_at_zone_boundary_cm-1": {"q = (0, 1/2, 1)": [33, 33, 40, 66, 67, 92, 95, 101, 118, 129, 134, 168], "q = (0, 0, 3/2)": [34, 34, 38, 38, 54, 62, 93, 93, 124, 131, 131, 194], "q = (1/2, 0, 1/2)": [37, 40, 49, 66, 66, 90, 90, 92, 118, 130, 135, 176]}, "dispersion_cm-1": {"(ζ, 0, 0)": {"ζ = 0": [0, 0, 0, 46, 50, 64, 96, 96, 119, 131, 177, 178], "ζ = 3/8*": [36, 41, 44, 63, 64, 85, 91, 100, 115, 130, 140, 175], "ζ = 3/4*": [29, 33, 44, 56, 61, 76, 91, 106, 115, 130, 157, 166], "ζ = 9/8*": [30, 34, 44, 45, 52, 64, 92, 98, 117, 132, 149, 184], "ζ = 3/2": [33, 33, 40, 66, 67, 92, 95, 101, 118, 129, 134, 168]}, "(ζ, ζ, 0)": {"ζ = 0": [0, 0, 0, 46, 50, 64, 96, 96, 119, 131, 177, 178], "ζ = 1/6*": [33, 40, 42, 61, 66, 76, 93, 96, 112, 133, 157, 170], "ζ = 1/4*": [37, 39, 40, 61, 82, 84, 93, 93, 113, 134, 149, 161], "ζ = 1/3*": [38, 41, 42, 61, 87, 88, 96, 97, 105, 136, 150, 151], "ζ = 1/2": [33, 33, 40, 66, 67, 92, 95, 101, 118, 129, 134, 168]}, "(0, 0, ζ)": {"ζ = 0": [0, 0, 0, 46, 46, 89, 96, 96, 119, 131, 131, 195], "ζ = 3/8*": [11, 11, 15, 46, 46, 86, 95, 95, 120, 131, 131, 195], "ζ = 3/4*": [21, 21, 30, 44, 44, 79, 94, 94, 122, 131, 131, 194], "ζ = 9/8*": [29, 29, 41, 41, 44, 70, 94, 94, 123, 131, 131, 194], "ζ = 3/2": [34, 34, 38, 38, 54, 62, 93, 93, 124, 131, 131, 194]}}, "density_of_states": {"bin_width_cm-1": 10, "percent_of_modes": [0, 0, 1, 14, 11, 3, 11, 3, 6, 15, 3, 8, 1, 10, 4, 3, 5, 3, 0, 0]}, "mean_frequency_cm-1": 90, "mean_frequency_by_element_cm-1": {"Tl": 43, "Y": 128, "Te": 94}, "debye_temperature_of_the_mean_frequency_K": 172, "widest_gap_cm-1": 0, "zero_point_energy_meV_per_atom": 16.7, "vibrational_free_energy_meV_per_atom": {"50 K": 15, "100 K": 5, "200 K": -28, "298 K": -74, "600 K": -258, "1000 K": -563}, "vibrational_entropy_J_per_K_mol_atoms": {"50 K": 10.9, "100 K": 23.8, "200 K": 39.6, "298 K": 49.3, "600 K": 66.6, "1000 K": 79.3}, "isochoric_heat_capacity_J_per_K_mol_atoms": {"50 K": 15.0, "100 K": 21.3, "200 K": 23.9, "298 K": 24.5, "600 K": 24.8, "1000 K": 24.9}, "isochoric_specific_heat_at_298_K_J_per_g_K": 0.178, "mean_on_site_force_constant_N_per_m": {"Tl": 25, "Y": 94, "Te": 73}, "rms_displacement_along_one_axis_at_298_K_Å": {"Tl": 0.151, "Y": 0.101, "Te": 0.102}, "rms_displacement_along_one_axis_at_0_K_Å": {"Tl": 0.045, "Y": 0.042, "Te": 0.04}, "rms_displacement_by_axis_at_298_K_Å": {"Tl": {"c": 0.145, "perpendicular to c": 0.153}, "Y": {"c": 0.112, "perpendicular to c": 0.095}, "Te": {"c": 0.106, "perpendicular to c": 0.101}}}, "structure": {"cell": {"a": 4.414, "c": 24.259}, "sites": [["Tl", "3a", 0, 0, 0], ["Y", "3b", 0, 0, 0.5], ["Te", "6c", 0, 0, 0.2386]], "relaxed_in": "r²SCAN+rVV10", "starting_structure": "a calculated one from the Materials Project"}, "ground_state": {"method": "r²SCAN+rVV10", "program": "dft", "energy_above_hull_meV_per_atom": 0, "magnetic_order": "none"}, "notes_on_the_results": {"notes": ["The zone's boundary is listed only where a wave doubles the cell. The softest mode there has 85% of its kinetic energy on Tl and 12% on Te, and moves the atoms mostly perpendicular to c. Tl moves furthest.", "The spectrum has no gap wider than 6 cm⁻¹."]}, "run_times": {"this_property": ["r²SCAN+rVV10 single point (4 atoms, 400 k-points): 11 s on 4 vCPUs (AMD EPYC).", "r²SCAN+rVV10 single point, 18 runs: from 9 s (4 atoms, 400 k-points) to 20 s (8 atoms, 200 k-points) on 16 vCPUs (AMD EPYC), summing to 4.8 min.", "r²SCAN DFPT permittivity and Born charges with their ground state (4 atoms, 108 k-points, further k-points of its own for the field's response): 50 s on 4 vCPUs (AMD EPYC).", "phonopy, phonon spectrum and thermal properties from given force constants (4 atoms): 2 s on 4 vCPUs (AMD EPYC).", "phonopy, phonon density of states from given force constants (4 atoms): 2 s on 4 vCPUs (AMD EPYC).", "phonopy, phonon dispersion from given force constants (4 atoms): 2 s on 4 vCPUs (AMD EPYC).", "Together these used 81 vCPU-minutes."]}}